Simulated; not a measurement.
{"formula": "Hf2GaBi3", "space_group": "P-4m2", "property": "relaxed structure and formation energy", "method": {"name": "r²SCAN", "program": "our DFT code", "known_error": "On compounds other than oxides and halides in our tests, it missed measured formation enthalpies by 0.06 eV per atom and volumes by 1.6% on average. Its competing phases and elements may have used any of our builds. Put on one zero, their energies agreed within 0.13 meV per atom in nine of ten, but about one magnetic run in fifty ended in another state."}, "notes": ["A learned potential took the relaxation's first steps, and DFT finished it. No distortion of lower symmetry was looked for, except any that an order of spins or orbitals brings, so the crystal may be unstable against one.", "The hull is built from a list of measured and predicted phases of these elements, in the same method. Most of those were relaxed by a learned potential and then loosely by DFT, which in a few left the potential's cell as it was.", "In our tests the cohesive energies of 22 transition metals missed by 0.4 eV per atom on average, and a compound carries its elements' errors in proportion.", "Without spin–orbit coupling, which lowers free atoms of Tl, Pb, Bi and Po, the cohesive energy is too high.", "The states at the Fermi level are averaged over about 0.1 eV.", "A label such as Bi1 counts that element's sites, in the structure's order.", "The formation energy is relative to hcp Hf, α-Ga and rhombohedral Bi.", "Our list of phases has no other structure of this formula, so none was compared."], "values": {"formation_energy_eV_per_atom": -0.203, "energy_above_hull_meV_per_atom": 85, "cohesive_energy_eV_per_atom": 3.94, "band_gap_eV": 0.0, "states_at_fermi_level_per_eV_per_atom": 0.41, "unenhanced_sommerfeld_coefficient_mJ_per_K2_per_mol_of_atoms": 0.96, "density_g_per_cm3": 12.11, "volume_Å3_per_atom": 24.08, "magnetic_order": "none", "formation_energy_with_spin_orbit_eV_per_atom": -0.19, "band_gap_with_spin_orbit_eV": 0.0, "states_at_fermi_level_with_spin_orbit_per_eV_per_atom": 0.33, "dimensions_of_bonding": 3, "is_polar": false, "nearest_neighbours_Å": {"Ga–Bi": 2.86, "Hf–Bi": 3.05, "Hf–Ga": 3.05}, "neighbours": {"Hf": "2 Ga at 3.05 Å and 7 Bi (2 at 3.05, 4 at 3.06 and 1 at 3.19 Å)", "Ga": "4 Bi at 2.86 Å and 4 Hf at 3.05 Å", "Bi1": "4 Ga at 2.86 Å and 4 Hf at 3.05 Å", "Bi2": "5 Hf (4 at 3.06 and 1 at 3.19 Å) and 4 Bi at 3.55 Å"}, "lowest_mixture_of_other_formulas": [{"formula": "Hf8Bi9", "space_group": "P4/nmm", "share_of_atoms": 0.354, "formation_energy_eV_per_atom": -0.245, "structure_is_by_analogy": true}, {"formula": "HfGa", "space_group": "I4_1/amd", "share_of_atoms": 0.333, "formation_energy_eV_per_atom": -0.604, "structure_is_by_analogy": true}, {"formula": "Bi", "share_of_atoms": 0.312}], "energy_above_that_mixture_meV_per_atom": 85}, "structure": {"cell": {"a": 4.044, "c": 8.834}, "sites": [["Hf", "2g", 0, 0.5, 0.2583], ["Ga", "1a", 0, 0, 0], ["Bi", "1b", 0.5, 0.5, 0], ["Bi", "2g", 0, 0.5, 0.6193]], "relaxed_in": "r²SCAN", "before_relaxation": {"source": "a calculated one from the Alexandria database", "space_group": "P-4m2", "cell": {"a": 4.087, "c": 8.848}, "sites": [["Hf", "2g", 0, 0.5, 0.2582], ["Ga", "1a", 0, 0, 0], ["Bi", "1b", 0.5, 0.5, 0], ["Bi", "2g", 0, 0.5, 0.6201]]}}, "notes_on_the_results": {"notes": ["The values with spin–orbit coupling rest on a further run, with no atom moved. All the others leave it out. In our tests on six compounds, our DFT code and VASP differed by 0.01 eV per atom on average in the coupling's effect on the formation energy. The coupling's change in the states at the Fermi level is only rough, above all near a band's edge, since its tetrahedra aren't corrected for the bands' curvature.", "The HfGa in the mixture lies 29 meV per atom below a measured form, which is in space group Pbcm (COD 1522450).", "The relaxed crystal is itself among the listed phases, one built by analogy with a form of Hf₂GaSb₃.", "No lower state came from starting with parallel spins."]}, "run_times": {"relaxation_and_ground_state": ["The learned potential PET-MAD, first guess at the structure, which DFT may not use (6 atoms): 14 s on 4 vCPUs (Intel Xeon).", "Our DFT code, r²SCAN single point, 5 runs (6 atoms): from 7 s (216 k-points, light settings) to 24 s (216 k-points, spin-polarised, light settings) on 4 vCPUs, summing to 66 s.", "Our DFT code, r²SCAN relaxation (6 atoms, 294 k-points, 5 steps): 19 s on 4 vCPUs (AMD EPYC).", "Our DFT code, r²SCAN single point with band energies (6 atoms, 294 k-points, bands at 160 k-points): 19 s on 4 vCPUs (AMD EPYC).", "Our DFT code, r²SCAN single point with density of states (6 atoms, 128 k-points, 1,024-point k-mesh for the density of states): 32 s on 4 vCPUs (Intel Xeon).", "Our DFT code, r²SCAN+SOC single point with density of states (6 atoms, 128 k-points, 1,024-point k-mesh for the density of states): 14 s on 16 vCPUs (AMD EPYC).", "Together these used 14 vCPU-minutes."]}}